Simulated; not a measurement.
{"formula": "Cu3GaV4O14", "space_group": "P1", "property": "relaxed structure and formation energy", "method": {"name": "r²SCAN+U (U = 1 eV on V)", "program": "dft", "known_error": "On oxides and halides with a U in our tests, it missed measured formation enthalpies by 0.03 eV per atom and volumes by 1% on average. Its competing phases and elements may have used any of our builds. Put on one zero, their energies agreed within 0.13 meV per atom in nine of ten, but about one magnetic run in fifty ended in another state."}, "notes": ["A learned potential took the relaxation's first steps, and DFT finished it. No distortion of lower symmetry was looked for, except any that an order of spins or orbitals brings, so the crystal may be unstable against one.", "The hull is built from a list of measured and predicted phases of these elements, in the same method. Most of those were relaxed by a learned potential and then loosely by DFT, which in a few left the potential's cell as it was.", "The energies of the metals with a U, and of O₂, F₂ and Cl₂, each have a shift that is fitted to measured formation enthalpies.", "A label such as Cu1 counts that element's sites, in the structure's order.", "Our list of phases has no other structure of this formula, so none was compared.", "r²SCAN binds monovalent Cu in oxides too weakly against divalent Cu and the metal, by about 0.1 eV for each Cu atom in our test against measurement. So it makes Cu₂O unstable against CuO and Cu, though the real one is stable.", "r²SCAN+U can choose the wrong magnetic order, or give one to a crystal that really has none."], "caution": "Some of these results are doubtful; see the notes after them.", "structure": {"cell": {"a": 5.477, "b": 5.555, "c": 10.065, "alpha": 104.14, "beta": 102.86, "gamma": 94.17}, "sites": [["Cu", "1a", 0, 0, 0], ["Cu", "1a", 0.1589, 0.867, 0.5048], ["Cu", "1a", 0.634, 0.6257, 0.5343], ["Ga", "1a", 0.801, 0.495, 0.0376], ["V", "1a", 0.3884, 0.7614, 0.221], ["V", "1a", 0.3914, 0.7104, 0.8055], ["V", "1a", 0.8562, 0.2403, 0.3058], ["V", "1a", 0.9061, 0.2364, 0.7251], ["O", "1a", 0.0563, 0.0823, 0.387], ["O", "1a", 0.0854, 0.7495, 0.1135], ["O", "1a", 0.249, 0.9233, 0.8932], ["O", "1a", 0.2063, 0.4161, 0.7661], ["O", "1a", 0.3764, 0.7093, 0.3784], ["O", "1a", 0.4126, 0.7769, 0.6486], ["O", "1a", 0.5471, 0.061, 0.2522], ["O", "1a", 0.5445, 0.548, 0.1339], ["O", "1a", 0.683, 0.7003, 0.9135], ["O", "1a", 0.6929, 0.3711, 0.6353], ["O", "1a", 0.8575, 0.5237, 0.4155], ["O", "1a", 0.8356, 0.2249, 0.8885], ["O", "1a", 0.9205, 0.9495, 0.623], ["O", "1a", 0.9429, 0.2753, 0.1531]], "relaxed_in": "r²SCAN+U (U = 1 eV on V)", "before_relaxation": {"source": "a guess, made by putting other elements into another crystal's structure, and relaxing or resizing it with learned potentials", "space_group": "P1", "cell": {"a": 5.536, "b": 5.591, "c": 10.075, "alpha": 104.19, "beta": 103.16, "gamma": 92.36}, "sites": [["Cu", "1a", 0, 0, 0], ["Cu", "1a", 0.1571, 0.8702, 0.5054], ["Cu", "1a", 0.6347, 0.6359, 0.5344], ["Ga", "1a", 0.8079, 0.504, 0.0402], ["V", "1a", 0.3899, 0.7779, 0.2238], ["V", "1a", 0.3916, 0.6939, 0.8032], ["V", "1a", 0.8374, 0.2392, 0.3034], ["V", "1a", 0.9308, 0.2425, 0.7275], ["O", "1a", 0.0295, 0.0644, 0.3816], ["O", "1a", 0.0877, 0.7464, 0.1149], ["O", "1a", 0.2254, 0.8925, 0.8859], ["O", "1a", 0.2406, 0.3882, 0.7625], ["O", "1a", 0.3818, 0.7233, 0.3825], ["O", "1a", 0.401, 0.7704, 0.6468], ["O", "1a", 0.5236, 0.0822, 0.2542], ["O", "1a", 0.5596, 0.57, 0.1405], ["O", "1a", 0.6839, 0.7103, 0.9162], ["O", "1a", 0.7296, 0.4042, 0.6473], ["O", "1a", 0.8566, 0.5219, 0.4144], ["O", "1a", 0.8619, 0.2402, 0.8925], ["O", "1a", 0.9128, 0.9532, 0.6185], ["O", "1a", 0.9263, 0.2656, 0.1494]]}}, "values": {"formation_energy_eV_per_atom": -1.928, "energy_above_hull_meV_per_atom": 3, "band_gap_eV": 0.0, "states_at_fermi_level_per_eV_per_atom": 0.2, "unenhanced_sommerfeld_coefficient_mJ_per_K2_per_mol_of_atoms": 0.47, "density_g_per_cm3": 3.98, "volume_Å3_per_atom": 13.04, "magnetic_order": "ferromagnetic", "kind_of_order_is_decided_in_this_method": true, "net_moment_μB_per_formula_unit": 2.0, "dimensions_of_bonding": 3, "is_polar": true, "nearest_neighbours_Å": {"V–O": 1.65, "Ga–O": 1.88, "Cu–O": 1.91}, "neighbours": {"Cu1 and Cu3": "5 O at 1.92 to 2.18 Å [distorted CuO₅ trigonal bipyramid]", "Cu2": "5 O (4 at 1.91 to 2.02 and 1 at 2.28 Å)", "Ga": "5 O at 1.88 to 1.97 Å [GaO₅ trigonal bipyramid]", "V1, V2, V3 and V4": "4 O at 1.65 to 1.80 Å [VO₄ tetrahedron]", "O1, O3 and O10": "1 V at 1.65 Å and 1 Cu at 1.91 to 1.94 Å (V–O–Cu 146 to 155°)", "O2, O9, O12 and O14": "1 V at 1.73 to 1.79 Å, 1 Ga at 1.90 to 1.97 Å and 1 Cu at 1.99 to 2.18 Å", "O4 and O7": "2 V at 1.74 to 1.80 Å (143 to 150° apart)", "O5, O6 and O13": "1 V at 1.69 to 1.73 Å and 2 Cu at 1.95 to 2.16 Å", "O8": "1 V at 1.70 Å and 1 Ga at 1.88 Å (V–O–Ga 146°)", "O11": "1 V at 1.69 Å and 2 Cu at 1.92 and 2.28 Å"}, "shortest_distances_of_other_pairs_Å": {"Cu–Ga": 3.0, "Cu–Cu": 3.0, "Cu–V": 3.24, "Ga–V": 3.31, "V–V": 3.36}, "lowest_mixture_of_other_formulas": [{"formula": "Cu2V2O7", "space_group": "C2/c", "share_of_atoms": 0.75, "formation_energy_eV_per_atom": -1.796, "structure_is_from": "the Materials Project"}, {"formula": "VO2", "space_group": "P2_1/c", "share_of_atoms": 0.136, "formation_energy_eV_per_atom": -2.465, "structure_is_from": "our own calculations"}, {"formula": "Ga2O3", "space_group": "C2/m", "share_of_atoms": 0.114, "formation_energy_eV_per_atom": -2.176, "structure_is_from": "the Materials Project"}], "energy_above_that_mixture_meV_per_atom": 3}, "notes_on_the_results": {"notes": ["The states at the Fermi level are averaged over about 0.1 eV. Its bands overlap so little that this average may be what gives it most of them, so they and the Sommerfeld coefficient are only rough.", "Through its 5 O, Cu1 shares edges with 2 Ga, and corners with 5 V. Through their 5 O, Cu2 and Cu3 each share edges with 2 Cu, and corners with 5 V. Through its 5 O, Ga shares edges with 2 Cu, and corners with 5 V. Through its 4 O, V1 shares corners with 3 Cu, 2 Ga and 1 V (V–O–V 143°). Through their 4 O, V2 to V4 each share corners with 4 Cu, 1 Ga and 1 V (V–O–V 143 to 150°).", "The formation energy is relative to fcc Cu, α-Ga, V's fitted energy and O₂'s fitted energy.", "Occupations of the d shells' natural orbitals, out of 1 for each spin, with U = 1 eV on V: V1, majority 0.36, 0.34, 0.32 × 2, 0.30 and minority 0.35, 0.34, 0.31, 0.29, 0.28; V2, majority 0.36, 0.35, 0.33, 0.31, 0.28 and minority 0.36, 0.34, 0.32, 0.30, 0.28; V3, majority 0.36, 0.35, 0.33, 0.32, 0.28 and minority 0.36, 0.35, 0.31, 0.29, 0.28; V4, majority 0.36, 0.35, 0.33, 0.32, 0.28 and minority 0.36, 0.34, 0.32, 0.29, 0.28.", "It has no gap, as the valence and conduction bands overlap, by at least 0.07 eV.", "The crystal comes out as a metal with its U, which suits insulators: a U favours moments, and an order of charges or orbitals that would open a gap can be missed."]}, "run_times": {"relaxation_and_ground_state": ["The learned potential PET-OMat, first guess at the structure, which DFT may not use (22 atoms): 14 s on 4 vCPUs (AMD EPYC).", "r²SCAN+U single point, 27 runs: from 19 s (22 atoms, 36 k-points, spin-polarised) to 4.7 min (44 atoms, 192 k-points, spin-polarised) on 16 vCPUs (AMD EPYC), summing to 32 min.", "r²SCAN+U relaxation, 2 runs (22 atoms, spin-polarised): 2.2 min (168 k-points, 6 steps) and 2.5 min (144 k-points, 7 steps) on 16 vCPUs (AMD EPYC).", "r²SCAN+U single point (22 atoms, 120 k-points, spin-polarised, light settings): 72 s on 16 vCPUs (AMD EPYC).", "r²SCAN+U single point with band energies, 4 runs (22 atoms, 384 k-points, spin-polarised): from 2.4 min (bands at 15 k-points) to 4.2 min (bands at 454 k-points) on 16 vCPUs (AMD EPYC), summing to 13 min.", "Together these used 13 vCPU-hours."]}}